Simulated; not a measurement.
{"formula": "ZrSnS3", "space_group": "Pnma", "property": "relaxed structure and ground state", "method": {"name": "r²SCANh", "program": "dft", "in_general": "The crystal is relaxed with density functional theory in a plane-wave PAW code, using r²SCANh, a hybrid of r²SCAN with a tenth of exact exchange, with spin. DFT starts from a learned potential's guess (PET-MAD or PET-OMat) where that lies near the starting structure, and from the starting structure too where the guess goes far. A few collinear magnetic orders are tried wherever a moment survives, and the relaxation keeps the starting symmetry unless such an order lowers it. All this is at 0 K, for perfectly ordered crystals, without zero-point energy, spin–orbit coupling, a Hubbard U or long-range dispersion forces. Here r²SCAN relaxes each crystal first and searches its magnetic orders. r²SCANh then relaxes it again on a coarser k-mesh, and its energy is corrected to the usual mesh by the change that r²SCAN shows between the two. That leaves an error of about 2 meV per atom in an insulator, and up to 20 in a metal. Where both functionals give a crystal no moments and a gap of over 0.15 eV, and r²SCAN shows that the coarser mesh displaces its structure, that is corrected in the same way."}, "values": {"volume_Å3_per_atom": 25.02, "density_g_per_cm3": 4.06, "formation_energy_eV_per_atom": -1.312, "band_gap_eV": 1.76, "least_direct_gap_eV": 1.76, "magnetic_order": "none"}, "structure": {"cell": {"a": 9.447, "b": 3.738, "c": 14.173}, "sites": [["Zr", "4c", 0.1577, 0.25, 0.0499], ["Sn", "4c", 0.0548, 0.25, 0.6683], ["S", "4c", 0.014, 0.25, 0.8948], ["S", "4c", 0.1758, 0.25, 0.4965], ["S", "4c", 0.2673, 0.25, 0.2137]], "relaxed_in": "r²SCANh", "starting_structure": "a measured one from the Crystallography Open Database", "before_relaxation": {"space_group": "Pnma", "cell": {"a": 9.188, "b": 3.717, "c": 13.839}, "sites": [["Zr", "4c", 0.1638, 0.25, 0.0495], ["Sn", "4c", 0.0367, 0.25, 0.6715], ["S", "4c", 0.0123, 0.25, 0.8924], ["S", "4c", 0.1682, 0.25, 0.4918], ["S", "4c", 0.2742, 0.25, 0.2166]]}}, "measured": ["Measured at 295 K: a = 9.188 Å, b = 3.717 Å and c = 13.839 Å (Meetsma et al., Acta Crystallographica C, 1993; COD 2001131). The relaxed volume is 5.9% larger. In the measured cell, the relaxed fractional coordinates put every atom within 0.18 Å of its measured place."], "notes_on_the_results": {"notes": ["Relaxed ZrSnS₃: space group Pnma, 20 atoms in the primitive cell, 25.02 Å³ per atom, 4.06 g/cm³", "Neighbours: Zr has 6 S at 2.54 to 2.60 Å [ZrS₆ octahedron, angles 86 to 94°]. Sn has 4 S (2 at 2.59, 1 at 2.69 and 1 at 3.23 Å) [SnS₃ trigonal pyramid; 2 more S at 3.70 Å]. S1 has 3 Zr (1 at 2.58 and 2 at 2.60 Å) and 1 Sn at 3.23 Å. S2 has 2 Zr at 2.56 Å and 1 Sn at 2.69 Å. S3 has 1 Zr at 2.54 Å and 2 Sn at 2.59 Å. The shortest Zr–Sn distance is 3.70 Å, Zr–Zr 3.74 Å and Sn–Sn 3.74 Å.", "The strongest bonds, judged by their lengths, form chains, and the shortest contact between those is Sn–S at 3.23 Å.", "DFT ends in this structure both from the starting structure and from a learned potential's guess. Those two relaxations were in r²SCAN, from whose result r²SCANh went on.", "Formation energy: −1.312 eV per atom, from ω-Zr (space group P6/mmm; r²SCANh puts this form 13 meV per atom lower than hcp Zr), grey Sn (space group Fd-3m) and orthorhombic S₈ (space group Fddd).", "Magnetism: no moments.", "r²SCAN had relaxed the crystal to 24.98 Å³ per atom.", "Band gap (r²SCANh): 1.76 eV, direct, at a point near k = (0.22, 0, 0). On this structure r²SCAN's gap is 1.27 eV, and direct. Here k is in the reciprocal axes of the conventional cell."]}, "run_times": {"this_calculation": ["r²SCAN single point, 3 runs (20 atoms): from 10 s (12 k-points) to 25 s (20 k-points, spin-polarised) on 4 vCPUs (AMD EPYC), summing to 58 s.", "r²SCAN single point (20 atoms, 96 k-points): 8 s on 16 vCPUs (AMD EPYC).", "r²SCAN relaxation, 2 runs (20 atoms): 10 s (20 k-points, 8 steps) and 10 s (72 k-points, 2 steps) on 16 vCPUs (AMD EPYC).", "r²SCAN relaxation, 2 runs (20 atoms, 16 k-points): 22 s (5 steps) and 32 s (6 steps) on 4 vCPUs (AMD EPYC).", "r²SCANh relaxation (20 atoms, 12 k-points, 7 steps): 54 s on 16 vCPUs (AMD EPYC).", "r²SCAN single point with band energies (20 atoms, 20 k-points, bands at 43 k-points): 11 s on 16 vCPUs (AMD EPYC).", "r²SCAN single point with band energies, 2 runs (20 atoms, 20 k-points): 13 s (bands at 7 k-points) and 14 s (bands at 15 k-points) on 4 vCPUs (AMD EPYC).", "r²SCANh single point with band energies (20 atoms, 32 k-points, bands at 3 k-points): 48 s on 32 vCPUs (AMD EPYC).", "Together these used 60 vCPU-minutes."]}}